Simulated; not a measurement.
{"formula": "CaScNi2Si4", "space_group": "Amm2", "property": "orbital make-up of the electronic states", "method": {"name": "r²SCAN, with Löwdin's projections of the states", "program": "our DFT code", "known_error": "In our tests on 61 crystals, our DFT code and VASP agreed within 0.05 eV on a centre and 1 point on a share nine times in ten, but another choice of orbitals often changes a share by 10 to 60% of itself, and typically moves a centre by 0.1 eV, or by 0.3 for an early metal's d and 0.7 for a metal's p."}, "notes": ["Our DFT code projects the states on free atoms' orbitals, made orthogonal by Löwdin's method, and our own script averages over energy, so counts and shares are approximate.", "A shell's centre is the mean energy of the middle 80% of its filled states, over all its element's atoms, and its marks are the means around their 10% and 90% points. Its count includes its share of the bonds, so a formally empty shell has one too.", "Energies are from the Fermi level, and states are counted down to −12 eV, or −17 for Sc 3d and Si 3p. A shell may have gaps between its marks, so its centre is a mean and needn't be a level. Weight in a distant band can pull a mark far out, and the centre too.", "Densities of states are of both spins, and are converged to about 5%, except beside narrow peaks and in dips. Those at the Fermi level are averaged over about 0.1 eV, so beside a steep edge they take in its tail.", "The rest of the states lies in shells that aren't named, such as most elements' outer s, or in no orbital, as between the atoms. Most metals' empty p shells aren't projected on, so their neighbours' counts and shares take in part of that weight.", "The empty d shell of Ca is projected on for the shares, and not for the counts.", "The d shells of Ca and Sc are wide enough to take in part of the neighbours' states, so their weight in the filled states and at the Fermi level can be too high."], "structure": {"cell": {"a": 3.842, "b": 3.912, "c": 16.674}, "sites": [["Ca", "2a", 0, 0, 0], ["Sc", "2b", 0.5, 0, 0.2159], ["Ni", "2a", 0, 0, 0.7795], ["Ni", "2b", 0.5, 0, 0.4291], ["Si", "2a", 0, 0, 0.3533], ["Si", "2a", 0, 0, 0.6488], ["Si", "2b", 0.5, 0, 0.5682], ["Si", "2b", 0.5, 0, 0.8537]], "relaxed_in": "r²SCAN", "starting_structure": "a calculated one from the Open Quantum Materials Database"}, "values": {"filled_shells": {"Sc 3d": {"electrons_per_atom": 1.9, "centre_eV": -2.27, "lower_mark_eV": -6.8, "upper_mark_eV": -0.4}, "Ni 3d": {"electrons_per_atom": 8.9, "centre_eV": -2.66, "lower_mark_eV": -4.2, "upper_mark_eV": -1.3}, "Si 3p": {"electrons_per_atom": 3.2, "centre_eV": -3.77, "lower_mark_eV": -7.9, "upper_mark_eV": -0.9}}, "states_at_the_fermi_level_per_eV_per_atom": 0.33, "mean_states_per_eV_per_atom_in_ranges_from_the_fermi_level": {"−1.5 to 0 eV": 0.49, "−0.3 to 0 eV": 0.34, "0 to 0.3 eV": 0.32, "0 to 1.5 eV": 0.29}, "shares_at_the_fermi_level_percent": {"Si 3p": 32, "Ni 3d": 23, "Sc 3d": 23, "Ca 3d": 9, "the rest": 13}, "states_at_the_fermi_level_per_eV_per_atom_of_its_element": {"Ca 3d": 0.25, "Sc 3d": 0.6, "Ni 3d": 0.31, "Si 3p": 0.21}}, "ground_state": {"method": "r²SCAN", "program": "our DFT code", "energy_above_hull_meV_per_atom": 10, "magnetic_order": "none"}, "notes_on_the_results": {"notes": ["Within 1.5 eV of the Fermi level the density of states, per eV and atom and averaged over about 0.1 eV, is highest (0.63) at the lower end of that range. Within 1.5 eV of the Fermi level it is lowest (0.21) at +1.00 eV."]}, "run_times": {"this_property": ["Our DFT code, r²SCAN single point with density of states, 2 runs (8 atoms, 9×9×9 k-mesh, 17×17×17 k-mesh for the density of states): 51 to 55 s each on 16 vCPUs (AMD EPYC).", "Of these, the runs added for the analysis of the shells (methods run: r²SCAN) used 15 vCPU-minutes.", "Of these, the runs added for the analysis of the Fermi level (methods run: r²SCAN) used 14 vCPU-minutes.", "A calculation may also rest on runs that weren't added for it."]}}